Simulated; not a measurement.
{"series": "XPS lines: H in place of O at the interface, for monoclinic HfO₂ between electrodes, by the electrode", "what_changes": "the electrode. The atom with the hole differs too, as each member says", "about": "These values are gathered from the members' own records, and the series may have further members that aren't given here. A pair of members is compared in the methods that have both. The methods disagree on it if two put it in opposite orders, each by more than any stated margin, and it's otherwise too close to tell if one is within that margin. Signs are counted likewise. A percentage is null where the mean size is within the margin. Agreement between methods doesn't show that they're right.", "quantities": [{"quantity": "the change that the defect makes in an atom's Hf 4f binding energy, in eV", "methods_and_checks": ["XPS binding energies by ΔSCF in VASP 6.6.1, with plane waves to 420 eV and PAW potentials, in the meta-GGA r²SCAN, the meta-GGA LAK and the GGA PBEsol, each self-consistent. A binding energy is the total energy with one core electron taken from one atom, less the ground state's, with the atoms held. The valence electrons relax about the hole. The hole is spherical and has no spin, and the other core electrons are frozen, so there are no multiplets, spin–orbit splittings, satellites or widths. The structures were relaxed beforehand in our DFT code's r²SCAN. The runs have the one k-point (¼, ¼, 0), 0.2 eV of Gaussian smearing and no spin. The electron goes to the Fermi level, so the cell stays neutral. The hole's periodic images are removed by this study's own model of a Gaussian charge between grounded plates, with the oxide's calculated optical permittivity. The metal's electrons screen the hole, partly on its own atom, whose gain is counted in the bands within about 1 eV of the Fermi level. Holes are made only in the metal and within about 5.5 Å of it, since in so small a cell a further one and its images can pull the oxide's conduction band down to the Fermi level. The defect has the lowest form that a search found near its site, from starts that were built by rule or proposed by learned potentials. It's named as it was built, and its bonds show what it became. Only a few of the added and near atoms have a hole. Most near ones were picked for a bond to an added atom or for the largest change of their potential in our DFT code, so they aren't typical. The Fermi level sets its charge. Its own images are removed by that model too, with the static permittivity and a charge that is fitted to the far atoms' levels. Each binding energy is calculated as a difference from the same line in a gas. A shift uses no measured value. Against measurements, this study's HSE06 values (r²SCAN's at metals) were off on average by 0.32 eV (28.4%) in 55 shifts of atoms at interfaces or defects (with the right sign in 50 of the 51 of 0.3 eV or more), 0.33 eV (12.1%) in 16 shifts between layers (with the right sign in 16 of the 16 of 0.3 eV or more) and 0.42 eV (42% of a typical shift of 1 eV) in 38 lines counted from another element's or from a metal's Fermi level. Our marks are 25% with nine right signs in ten for each of the first two groups, and 0.5 eV for the third. By those, the first misses. Without GeO₂'s values, whose miss led us to change Ge's PAW file, the first group was 0.29 eV (26.6%) off, and the first misses. 49 more measured values have no calculated one. A measured peak's assignment to a bonding is itself often inferred, and some were measured on another shell, as Ga's and Ge's 3d. As a test of the frozen core, HSE06's shifts between gas molecules were set against all-electron ΔSCF in PySCF: Hf 4f was, on average over 3 shifts, 0.29 eV (21%) too large. Each value is one atom's, in one small model, and atoms of one bonding differ by a few tenths of an eV in a glass. The core is frozen but for the hole."], "members": [{"member": "Mo(110) with 5.6 more O per nm², on the oxide's (010) face: H in place of O (built at O79), 1.8 Å into the monoclinic HfO₂(010) from the electrode's outer plane at interface 1: Hf91, bonded to the added H, with bonds to six O and one H", "note": "In r²SCAN, LAK and PBEsol the hole on Hf91 with the defect takes much of an electron from the metal, so its line is a well-screened state's, up to about 1 eV under the poorly screened one.", "r²SCAN": 0.1, "LAK": 0.1, "PBEsol": 0.09}, {"member": "Mo(110), on the oxide's (010) face: H in place of O (built at O79), 1.8 Å into the monoclinic HfO₂(010) from the electrode's outer plane at interface 1: Hf91, 3.9 Å from the defect's centre, with bonds to six O", "note": "With the defect, H244 lies 2.7 Å from the site of O79, on which it was put. In r²SCAN, LAK and PBEsol the hole on Hf91 with the defect takes much of an electron from the metal, so its line is a well-screened state's, up to about 1 eV under the poorly screened one. In r²SCAN, LAK and PBEsol the hole on Hf91 in the clean stack takes much of an electron from the metal, so its line is a well-screened state's, up to about 1 eV under the poorly screened one.", "r²SCAN": -0.45, "LAK": -0.49, "PBEsol": -0.36}, {"member": "Pt(111), on the oxide's (010) face: H in place of O (built at O85), 1.7 Å into the monoclinic HfO₂(010) from the electrode's outer plane at interface 1: Hf93, bonded to the added H, with bonds to five O, one H and one Pt", "r²SCAN": 0.2, "LAK": 0.2, "PBEsol": 0.19}, {"member": "TiN(001) with 3.7 more O per nm², on the oxide's (010) face: H in place of O (built at O126), 2.0 Å into the monoclinic HfO₂(010) from the electrode's outer plane at interface 1: Hf131, bonded to the added H, with bonds to five O and one H", "note": "In r²SCAN and LAK the hole on Hf131 with the defect takes much of an electron from the metal, so its line is a well-screened state's, up to about 1 eV under the poorly screened one.", "r²SCAN": 0.02, "LAK": 0.0, "PBEsol": 0.03}, {"member": "TiN(001) with 7.5 more O per nm², on the oxide's (010) face: H in place of O (built at O289), 2.0 Å into the monoclinic HfO₂(010) from the electrode's outer plane at interface 1: Hf132, 2.9 Å from the defect's centre, with bonds to six O", "note": "With the defect, H305 lies 1.4 Å from the site of O289, on which it was put; O128 has moved onto the site of O289; 16 bonds beyond the defect's own atoms have formed or broken, so the changes include a rearrangement of the stack.", "r²SCAN": 0.02, "LAK": 0.0, "PBEsol": 0.02}, {"member": "TiN(001), on the oxide's (010) face: H in place of O (built at O126), 1.8 Å into the monoclinic HfO₂(010) from the electrode's outer plane at interface 1: Hf134, bonded to the added H, with bonds to five O, one H and one N", "note": "In r²SCAN, LAK and PBEsol the hole on Hf134 with the defect takes much of an electron from the metal, so its line is a well-screened state's, up to about 1 eV under the poorly screened one. In r²SCAN, LAK and PBEsol the hole on Hf134 in the clean stack takes much of an electron from the metal, so its line is a well-screened state's, up to about 1 eV under the poorly screened one.", "r²SCAN": 0.35, "LAK": 0.34, "PBEsol": 0.39}, {"member": "Ti₃AlC(001), on the oxide's (001) face: H in place of O (built at O105), 1.6 Å into the monoclinic HfO₂(001) from the electrode's outer plane at interface 1: Hf115, bonded to the added H, with bonds to five O and one H", "note": "In r²SCAN, LAK and PBEsol the hole on Hf115 with the defect takes much of an electron from the metal, so its line is a well-screened state's, up to about 1 eV under the poorly screened one. In r²SCAN, LAK and PBEsol the hole on Hf115 in the clean stack takes much of an electron from the metal, so its line is a well-screened state's, up to about 1 eV under the poorly screened one.", "r²SCAN": -0.62, "LAK": -0.64, "PBEsol": -0.5}, {"member": "W(110) with 5.6 more O per nm², on the oxide's (010) face: H in place of O (built at O79), 1.8 Å into the monoclinic HfO₂(010) from the electrode's outer plane at interface 1: Hf87, bonded to the added H, with bonds to six O and one H", "note": "With the defect, 6 bonds beyond the defect's own atoms have formed or broken, so the changes include a rearrangement of the stack. In r²SCAN, LAK and PBEsol the hole on Hf87 with the defect takes much of an electron from the metal, so its line is a well-screened state's, up to about 1 eV under the poorly screened one. In r²SCAN, LAK and PBEsol the hole on Hf87 in the clean stack takes much of an electron from the metal, so its line is a well-screened state's, up to about 1 eV under the poorly screened one.", "r²SCAN": -0.62, "LAK": -0.65, "PBEsol": -0.55}], "agreement": {"margin": 0.1, "all methods": {"on_each_member's_sign": {"agree": 5, "disagree": 0, "too_close_to_tell": 3}, "on_each_pair's_order": {"agree": 23, "disagree": 0, "too_close_to_tell": 5}}, "LAK against r²SCAN": {"on_each_member's_sign": {"agree": 5, "disagree": 0, "too_close_to_tell": 3}, "on_each_pair's_order": {"agree": 23, "disagree": 0, "too_close_to_tell": 5}, "mean_difference": -0.0175, "mean_absolute_difference_as_percent_of_the_mean_size": 5.9, "mean_absolute_difference_in_changes_between_members_as_percent_of_their_mean_size": 3.7}, "PBEsol against r²SCAN": {"on_each_member's_sign": {"agree": 5, "disagree": 0, "too_close_to_tell": 3}, "on_each_pair's_order": {"agree": 23, "disagree": 0, "too_close_to_tell": 5}, "mean_difference": 0.0387, "mean_absolute_difference_as_percent_of_the_mean_size": 14.7, "mean_absolute_difference_in_changes_between_members_as_percent_of_their_mean_size": 13.2}}}, {"quantity": "the change that the defect makes in an atom's Mo 3d binding energy, in eV", "methods_and_checks": ["XPS binding energies by ΔSCF in VASP 6.6.1, with plane waves to 420 eV and PAW potentials, in the meta-GGA r²SCAN, the meta-GGA LAK and the GGA PBEsol, each self-consistent. A binding energy is the total energy with one core electron taken from one atom, less the ground state's, with the atoms held. The valence electrons relax about the hole. The hole is spherical and has no spin, and the other core electrons are frozen, so there are no multiplets, spin–orbit splittings, satellites or widths. The structures were relaxed beforehand in our DFT code's r²SCAN. The runs have the one k-point (¼, ¼, 0), 0.2 eV of Gaussian smearing and no spin. The electron goes to the Fermi level, so the cell stays neutral. The hole's periodic images are removed by this study's own model of a Gaussian charge between grounded plates, with the oxide's calculated optical permittivity. The metal's electrons screen the hole, partly on its own atom, whose gain is counted in the bands within about 1 eV of the Fermi level. Holes are made only in the metal and within about 5.5 Å of it, since in so small a cell a further one and its images can pull the oxide's conduction band down to the Fermi level. The defect has the lowest form that a search found near its site, from starts that were built by rule or proposed by learned potentials. It's named as it was built, and its bonds show what it became. Only a few of the added and near atoms have a hole. Most near ones were picked for a bond to an added atom or for the largest change of their potential in our DFT code, so they aren't typical. The Fermi level sets its charge. Its own images are removed by that model too, with the static permittivity and a charge that is fitted to the far atoms' levels. Each binding energy is calculated as a difference from the same line in a gas, and put on an absolute scale by the measured Mo 3d₅/₂ at 233.9 eV in Mo(C₅H₅)₂H₂ (as given in Wiebelhaus, Inorg. Chem.). A shift uses no measured value. Against measurements, this study's HSE06 values (r²SCAN's at metals) were off on average by 0.32 eV (28.4%) in 55 shifts of atoms at interfaces or defects (with the right sign in 50 of the 51 of 0.3 eV or more), 0.33 eV (12.1%) in 16 shifts between layers (with the right sign in 16 of the 16 of 0.3 eV or more) and 0.42 eV (42% of a typical shift of 1 eV) in 38 lines counted from another element's or from a metal's Fermi level. Our marks are 25% with nine right signs in ten for each of the first two groups, and 0.5 eV for the third. By those, the first misses. Without GeO₂'s values, whose miss led us to change Ge's PAW file, the first group was 0.29 eV (26.6%) off, and the first misses. 49 more measured values have no calculated one. A measured peak's assignment to a bonding is itself often inferred, and some were measured on another shell, as Ga's and Ge's 3d. As a test of the frozen core, HSE06's shifts between gas molecules were set against all-electron ΔSCF in PySCF: Mo 3d was, in one shift, 0.33 eV (7%) too large. Each value is one atom's, in one small model, and atoms of one bonding differ by a few tenths of an eV in a glass. The core is frozen but for the hole."], "members": [{"member": "Mo(110) with 5.6 more O per nm², on the oxide's (010) face: H in place of O (built at O79), 1.8 Å into the monoclinic HfO₂(010) from the electrode's outer plane at interface 1: Mo64, bonded to the added H, with bonds to ten Mo and one H", "r²SCAN": -0.24, "LAK": -0.24, "PBEsol": -0.24}, {"member": "Mo(110), on the oxide's (010) face: H in place of O (built at O79), 1.8 Å into the monoclinic HfO₂(010) from the electrode's outer plane at interface 1: Mo62, 3.1 Å from the defect's centre, with bonds to ten Mo and one O", "note": "With the defect, H244 lies 2.7 Å from the site of O79, on which it was put.", "r²SCAN": -0.22, "LAK": -0.21, "PBEsol": -0.22}, {"member": "Mo(110), on the oxide's (010) face: H in place of O (built at O79), 1.8 Å into the monoclinic HfO₂(010) from the electrode's outer plane at interface 1: Mo65, bonded to the added H, with bonds to ten Mo and one H", "note": "With the defect, H244 lies 2.7 Å from the site of O79, on which it was put.", "r²SCAN": 0.14, "LAK": 0.15, "PBEsol": 0.12}], "agreement": {"margin": 0.1, "all methods": {"on_each_member's_sign": {"agree": 3, "disagree": 0}, "on_each_pair's_order": {"agree": 2, "disagree": 0, "too_close_to_tell": 1}}, "LAK against r²SCAN": {"on_each_member's_sign": {"agree": 3, "disagree": 0}, "on_each_pair's_order": {"agree": 2, "disagree": 0, "too_close_to_tell": 1}, "mean_difference": 0.00667, "mean_absolute_difference_as_percent_of_the_mean_size": 3.3, "mean_absolute_difference_in_changes_between_members_as_percent_of_their_mean_size": 2.6}, "PBEsol against r²SCAN": {"on_each_member's_sign": {"agree": 3, "disagree": 0}, "on_each_pair's_order": {"agree": 2, "disagree": 0, "too_close_to_tell": 1}, "mean_difference": -0.00667, "mean_absolute_difference_as_percent_of_the_mean_size": 3.3, "mean_absolute_difference_in_changes_between_members_as_percent_of_their_mean_size": 5.3}}}, {"quantity": "the change that the defect makes in an atom's O 1s binding energy, in eV", "methods_and_checks": ["XPS binding energies by ΔSCF in VASP 6.6.1, with plane waves to 420 eV and PAW potentials, in the meta-GGA r²SCAN, the meta-GGA LAK and the GGA PBEsol, each self-consistent. A binding energy is the total energy with one core electron taken from one atom, less the ground state's, with the atoms held. The valence electrons relax about the hole. The hole is spherical and has no spin, and the other core electrons are frozen, so there are no multiplets, spin–orbit splittings, satellites or widths. The structures were relaxed beforehand in our DFT code's r²SCAN. The runs have the one k-point (¼, ¼, 0), 0.2 eV of Gaussian smearing and no spin. The electron goes to the Fermi level, so the cell stays neutral. The hole's periodic images are removed by this study's own model of a Gaussian charge between grounded plates, with the oxide's calculated optical permittivity. The metal's electrons screen the hole, partly on its own atom, whose gain is counted in the bands within about 1 eV of the Fermi level. Holes are made only in the metal and within about 5.5 Å of it, since in so small a cell a further one and its images can pull the oxide's conduction band down to the Fermi level. The defect has the lowest form that a search found near its site, from starts that were built by rule or proposed by learned potentials. It's named as it was built, and its bonds show what it became. Only a few of the added and near atoms have a hole. Most near ones were picked for a bond to an added atom or for the largest change of their potential in our DFT code, so they aren't typical. The Fermi level sets its charge. Its own images are removed by that model too, with the static permittivity and a charge that is fitted to the far atoms' levels. Each binding energy is calculated as a difference from the same line in a gas, and put on an absolute scale by the measured O 1s at 539.9 eV in H₂O (as given in Huang, J. Chem. Theory Comput., 20, 7990, 2024). A shift uses no measured value. Against measurements, this study's HSE06 values (r²SCAN's at metals) were off on average by 0.32 eV (28.4%) in 55 shifts of atoms at interfaces or defects (with the right sign in 50 of the 51 of 0.3 eV or more), 0.33 eV (12.1%) in 16 shifts between layers (with the right sign in 16 of the 16 of 0.3 eV or more) and 0.42 eV (42% of a typical shift of 1 eV) in 38 lines counted from another element's or from a metal's Fermi level. Our marks are 25% with nine right signs in ten for each of the first two groups, and 0.5 eV for the third. By those, the first misses. Without GeO₂'s values, whose miss led us to change Ge's PAW file, the first group was 0.29 eV (26.6%) off, and the first misses. 49 more measured values have no calculated one. A measured peak's assignment to a bonding is itself often inferred, and some were measured on another shell, as Ga's and Ge's 3d. Of the shifts in the first two groups, O's 12 were 0.50 eV (32.1%) off. As a test of the frozen core, HSE06's shifts between gas molecules were set against all-electron ΔSCF in PySCF: O 1s was, on average over 15 shifts, 0.02 eV (1%) off. Each value is one atom's, in one small model, and atoms of one bonding differ by a few tenths of an eV in a glass. The core is frozen but for the hole."], "members": [{"member": "Mo(110) with 5.6 more O per nm², on the oxide's (010) face: H in place of O (built at O79), 1.8 Å into the monoclinic HfO₂(010) from the electrode's outer plane at interface 1: O97, 2.4 Å from the defect's centre, with bonds to four Hf", "r²SCAN": 0.18, "LAK": 0.19, "PBEsol": 0.16}, {"member": "Mo(110), on the oxide's (010) face: H in place of O (built at O79), 1.8 Å into the monoclinic HfO₂(010) from the electrode's outer plane at interface 1: O100, 2.4 Å from the defect's centre, with bonds to four Hf", "note": "With the defect, H244 lies 2.7 Å from the site of O79, on which it was put.", "r²SCAN": -0.13, "LAK": -0.13, "PBEsol": -0.12}, {"member": "Pt(111), on the oxide's (010) face: H in place of O (built at O85), 1.7 Å into the monoclinic HfO₂(010) from the electrode's outer plane at interface 1: O109, 2.7 Å from the defect's centre, with bonds to three Hf", "r²SCAN": 0.33, "LAK": 0.34, "PBEsol": 0.3}, {"member": "TiN(001) with 3.7 more O per nm², on the oxide's (010) face: H in place of O (built at O126), 2.0 Å into the monoclinic HfO₂(010) from the electrode's outer plane at interface 1: O138, 2.7 Å from the defect's centre, with bonds to three Hf", "r²SCAN": 0.16, "LAK": 0.16, "PBEsol": 0.13}, {"member": "TiN(001) with 7.5 more O per nm², on the oxide's (010) face: H in place of O (built at O289), 2.0 Å into the monoclinic HfO₂(010) from the electrode's outer plane at interface 1: O293, bonded to the added H, with bonds to two Hf, one H and one Ti", "note": "With the defect, H305 lies 1.4 Å from the site of O289, on which it was put; O128 has moved onto the site of O289; 16 bonds beyond the defect's own atoms have formed or broken, so the changes include a rearrangement of the stack.", "r²SCAN": 1.47, "LAK": 1.57, "PBEsol": 1.34}, {"member": "TiN(001), on the oxide's (010) face: H in place of O (built at O126), 1.8 Å into the monoclinic HfO₂(010) from the electrode's outer plane at interface 1: O137, 2.3 Å from the defect's centre, with bonds to three Hf", "r²SCAN": 0.84, "LAK": 0.81, "PBEsol": 0.83}, {"member": "Ti₃AlC(001), on the oxide's (001) face: H in place of O (built at O105), 1.6 Å into the monoclinic HfO₂(001) from the electrode's outer plane at interface 1: O130, 3.7 Å from the defect's centre, with bonds to four Hf", "r²SCAN": -0.38, "LAK": -0.38, "PBEsol": -0.33}, {"member": "W(110) with 5.6 more O per nm², on the oxide's (010) face: H in place of O (built at O79), 1.8 Å into the monoclinic HfO₂(010) from the electrode's outer plane at interface 1: O77, 3.6 Å from the defect's centre, with bonds to two W and one Hf", "note": "With the defect, 6 bonds beyond the defect's own atoms have formed or broken, so the changes include a rearrangement of the stack.", "r²SCAN": -1.07, "LAK": -1.08, "PBEsol": -1.03}], "agreement": {"margin": 0.1, "all methods": {"on_each_member's_sign": {"agree": 8, "disagree": 0}, "on_each_pair's_order": {"agree": 27, "disagree": 0, "too_close_to_tell": 1}}, "LAK against r²SCAN": {"on_each_member's_sign": {"agree": 8, "disagree": 0}, "on_each_pair's_order": {"agree": 27, "disagree": 0, "too_close_to_tell": 1}, "mean_difference": 0.01, "mean_absolute_difference_as_percent_of_the_mean_size": 3.5, "mean_absolute_difference_in_changes_between_members_as_percent_of_their_mean_size": 4.1}, "PBEsol against r²SCAN": {"on_each_member's_sign": {"agree": 8, "disagree": 0}, "on_each_pair's_order": {"agree": 27, "disagree": 0, "too_close_to_tell": 1}, "mean_difference": -0.015, "mean_absolute_difference_as_percent_of_the_mean_size": 7.0, "mean_absolute_difference_in_changes_between_members_as_percent_of_their_mean_size": 6.9}}}, {"quantity": "the change that the defect makes in an atom's Ti 2p binding energy, in eV", "methods_and_checks": ["XPS binding energies by ΔSCF in VASP 6.6.1, with plane waves to 420 eV and PAW potentials, in the meta-GGA r²SCAN, the meta-GGA LAK and the GGA PBEsol, each self-consistent. A binding energy is the total energy with one core electron taken from one atom, less the ground state's, with the atoms held. The valence electrons relax about the hole. The hole is spherical and has no spin, and the other core electrons are frozen, so there are no multiplets, spin–orbit splittings, satellites or widths. The structures were relaxed beforehand in our DFT code's r²SCAN. The runs have the one k-point (¼, ¼, 0), 0.2 eV of Gaussian smearing and no spin. The electron goes to the Fermi level, so the cell stays neutral. The hole's periodic images are removed by this study's own model of a Gaussian charge between grounded plates, with the oxide's calculated optical permittivity. The metal's electrons screen the hole, partly on its own atom, whose gain is counted in the bands within about 1 eV of the Fermi level. Holes are made only in the metal and within about 5.5 Å of it, since in so small a cell a further one and its images can pull the oxide's conduction band down to the Fermi level. The defect has the lowest form that a search found near its site, from starts that were built by rule or proposed by learned potentials. It's named as it was built, and its bonds show what it became. Only a few of the added and near atoms have a hole. Most near ones were picked for a bond to an added atom or for the largest change of their potential in our DFT code, so they aren't typical. The Fermi level sets its charge. Its own images are removed by that model too, with the static permittivity and a charge that is fitted to the far atoms' levels. Each binding energy is calculated as a difference from the same line in a gas, and put on an absolute scale by the measured Ti 2p₃/₂ at 465.4 eV in TiCl₄ (as given in Kahk, Faraday Discuss., 236, 364, 2022). A shift uses no measured value. Against measurements, this study's HSE06 values (r²SCAN's at metals) were off on average by 0.32 eV (28.4%) in 55 shifts of atoms at interfaces or defects (with the right sign in 50 of the 51 of 0.3 eV or more), 0.33 eV (12.1%) in 16 shifts between layers (with the right sign in 16 of the 16 of 0.3 eV or more) and 0.42 eV (42% of a typical shift of 1 eV) in 38 lines counted from another element's or from a metal's Fermi level. Our marks are 25% with nine right signs in ten for each of the first two groups, and 0.5 eV for the third. By those, the first misses. Without GeO₂'s values, whose miss led us to change Ge's PAW file, the first group was 0.29 eV (26.6%) off, and the first misses. 49 more measured values have no calculated one. A measured peak's assignment to a bonding is itself often inferred, and some were measured on another shell, as Ga's and Ge's 3d. As a test of the frozen core, HSE06's shifts between gas molecules were set against all-electron ΔSCF in PySCF: Ti 2p was, in one shift, 0.29 eV (7%) too large. Each value is one atom's, in one small model, and atoms of one bonding differ by a few tenths of an eV in a glass. The core is frozen but for the hole."], "members": [{"member": "TiN(001) with 3.7 more O per nm², on the oxide's (010) face: H in place of O (built at O126), 2.0 Å into the monoclinic HfO₂(010) from the electrode's outer plane at interface 1: Ti115, bonded to the added H, with bonds to five N and one H", "r²SCAN": -0.45, "LAK": -0.47, "PBEsol": -0.4}, {"member": "TiN(001) with 7.5 more O per nm², on the oxide's (010) face: H in place of O (built at O289), 2.0 Å into the monoclinic HfO₂(010) from the electrode's outer plane at interface 1: Ti115, 2.7 Å from the defect's centre, with bonds to five N and one O", "note": "With the defect, H305 lies 1.4 Å from the site of O289, on which it was put; O128 has moved onto the site of O289; 16 bonds beyond the defect's own atoms have formed or broken, so the changes include a rearrangement of the stack.", "r²SCAN": 0.01, "LAK": 0.0, "PBEsol": 0.03}, {"member": "TiN(001), on the oxide's (010) face: H in place of O (built at O126), 1.8 Å into the monoclinic HfO₂(010) from the electrode's outer plane at interface 1: Ti105, bonded to the added H, with bonds to five N and one H", "r²SCAN": -0.32, "LAK": -0.32, "PBEsol": -0.3}, {"member": "Ti₃AlC(001), on the oxide's (001) face: H in place of O (built at O105), 1.6 Å into the monoclinic HfO₂(001) from the electrode's outer plane at interface 1: Ti95, bonded to the added H, with bonds to three Al, one C and one H", "r²SCAN": -0.21, "LAK": -0.21, "PBEsol": -0.21}], "agreement": {"margin": 0.1, "all methods": {"on_each_member's_sign": {"agree": 3, "disagree": 0, "too_close_to_tell": 1}, "on_each_pair's_order": {"agree": 4, "disagree": 0, "too_close_to_tell": 2}}, "LAK against r²SCAN": {"on_each_member's_sign": {"agree": 3, "disagree": 0, "too_close_to_tell": 1}, "on_each_pair's_order": {"agree": 6, "disagree": 0}, "mean_difference": -0.0075, "mean_absolute_difference_as_percent_of_the_mean_size": 3.0, "mean_absolute_difference_in_changes_between_members_as_percent_of_their_mean_size": 4.7}, "PBEsol against r²SCAN": {"on_each_member's_sign": {"agree": 3, "disagree": 0, "too_close_to_tell": 1}, "on_each_pair's_order": {"agree": 4, "disagree": 0, "too_close_to_tell": 2}, "mean_difference": 0.0225, "mean_absolute_difference_as_percent_of_the_mean_size": 9.1, "mean_absolute_difference_in_changes_between_members_as_percent_of_their_mean_size": 10.1}}}]}